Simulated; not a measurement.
{"material": "amorphous Zr₀.₉Nb₀.₁O₁.₄₉N₀.₃₇ on SiGe", "family": "amorphous insulators on silicon, germanium and other cubic channels", "design": {"channel": "SiGe", "host": "Zr", "guest": "Nb", "share": 0.1, "nitrogen": 0.2}, "what": "one periodic stack of amorphous Zr₀.₉Nb₀.₁O₁.₄₉N₀.₃₇ and SiGe(001), with two interfaces", "formula": "Nb4Zr37Ge44N18O73Si44", "method": "A stack is periodic, with two abrupt interfaces on SiGe(001), and has no native oxide, interlayer, hydrogen or fixed charge. The insulator has just enough extra anions to take the electrons of the faces' cut bonds. The channel is an unstrained, ordered cell of eight atoms, and not a random alloy. The insulator was melted and quenched between the faces by the learned potential PET-MAD, with every mass set to 25 u, under restraints that keep the channel whole, its back bonds free of anions, the anions apart and the film unpolarised. Then r²SCAN relaxed it for up to about eight steps at one k-point, with the channel's inner planes held, and lined up the two sides by the potentials at their atoms. The insulator's edges are medians over 6 cells of the glass alone, which PET-MAD quenched and r²SCAN relaxed. They are from PBE0 with 1/ε∞ of exact exchange, in one snapshot of PET-MAD's zero-point and 300 K vibrations. The channel's edges are HSE06's at r²SCAN's lattice, with the valence edge raised as spin–orbit coupling raises r²SCAN's. The code is our DFT code, but for the channel's lattice and spin–orbit shift and the glass's ε∞, which are VASP's.", "check_against_measurements": {"summary": "This method failed its check, against internal photoemission from one group on 12 channels and photoemission from seven groups on silicon. Between channels, a change in the insulator's conduction edge over the channel's valence edge was 0.68 eV off (root mean square), where 0.5 was allowed and predicting no change gives 0.70. A change of insulator was 0.69 eV off for electrons, against 0.64, and 0.87 for holes, against 0.92. Without silica, both were about twice as far off as predicting no change. Against internal photoemission, the conduction edges of insulators other than silica lay 0.5 eV too low on silicon, on average, and 0.5 eV too high on germanium. Barriers for holes were 0.7 eV too high on average, and Al₂O₃'s and HfO₂'s on silicon 0.9 to 2.3 eV too high. Nine of the alloy channels weren't compared, SiGe among them. The channel's gap, which the barrier for electrons subtracts, is unchecked, as are the density, the permittivity and the bonds.", "properties": {}}, "caveats": ["The potential feels no long-range field, and it sets where the ions near the interface end up, and so the interface's dipole. Melting eight pairs again in r²SCAN moved their mean barriers by up to 0.7 eV, and the standard errors leave that out.", "A stack has a gap if r²SCAN gives it over 0.3 eV at its one k-point. The others are averaged in, and the mean is unsound if they are the majority.", "By our own rule, a cell is partly crystallised if its cations' strongest Bragg peak is over half a perfect crystal's. Glassy ones have 0.15 to 0.4 of it, and some lie between.", "The hybrid's gaps of these glasses can miss those of real films by about 2 eV either way. Silica's is 9.9 eV against a measured 8.9 (Afanas'ev and Stesmans, 2000)."], "this_stack": {"electron_barrier_ev": 1.28, "hole_barrier_ev": 1.787, "r2scan_gap_at_one_k_point_ev": 0.596}, "mean_of_all_stacks": {"electron_barrier_ev": 0.76, "hole_barrier_ev": 2.308, "percent_with_a_gap": 100.0}, "partly_crystallised": false, "strongest_bragg_peak_of_the_cations": 0.21, "mean_atom_of_the_channel_faces": {"bonds_to_insulator_anions": 1.938, "bonds_to_insulator_cations": 0.0, "bonds_along_the_face": 0.0, "share_with_under_four_bonds": 0.062}, "largest_force_left_ev_angstrom": 0.057, "quench_ps": 13.8, "structure_from_learned_potential": {"lattice_angstrom": [[11.106, 0.0, 0.0], [0.0, 11.106, 0.0], [0.0, 0.0, 31.467]], "sites_fractional": [["Si", 0.0265, 0.0064, 0.4422], ["Ge", 0.2242, 0.2232, 0.4446], ["Si", 0.9646, 0.4951, 0.4451], ["Ge", 0.2639, 0.7797, 0.4529], ["Si", 0.4632, 0.988, 0.4424], ["Ge", 0.7778, 0.2647, 0.4356], ["Si", 0.5286, 0.5148, 0.4485], ["Ge", 0.7231, 0.7418, 0.4376], ["Si", 0.113, 0.3814, 0.404], ["Ge", 0.3672, 0.1231, 0.3955], ["Si", 0.129, 0.8708, 0.3983], ["Ge", 0.3742, 0.6227, 0.4069], ["Si", 0.6179, 0.3749, 0.3992], ["Ge", 0.8913, 0.1175, 0.3954], ["Si", 0.6084, 0.8854, 0.3973], ["Ge", 0.8734, 0.6259, 0.3953], ["Si", 0.0082, 0.2529, 0.3538], ["Ge", 0.2438, 0.9967, 0.3517], ["Si", 0.0035, 0.7505, 0.3539], ["Ge", 0.246, 0.5018, 0.3583], ["Si", 0.5005, 0.2483, 0.3544], ["Ge", 0.7462, 0.0015, 0.3537], ["Si", 0.4953, 0.746, 0.3558], ["Ge", 0.7423, 0.4981, 0.3529], ["Si", 0.1223, 0.125, 0.3088], ["Ge", 0.3778, 0.375, 0.3088], ["Si", 0.1223, 0.625, 0.3088], ["Ge", 0.3778, 0.875, 0.3088], ["Si", 0.6223, 0.125, 0.3088], ["Ge", 0.8778, 0.375, 0.3088], ["Si", 0.6223, 0.625, 0.3088], ["Ge", 0.8778, 0.875, 0.3088], ["Si", 0.0027, 0.0, 0.2647], ["Ge", 0.2472, 0.25, 0.2647], ["Si", 0.0027, 0.5, 0.2647], ["Ge", 0.2472, 0.75, 0.2647], ["Si", 0.5027, 0.0, 0.2647], ["Ge", 0.7472, 0.25, 0.2647], ["Si", 0.5027, 0.5, 0.2647], ["Ge", 0.7472, 0.75, 0.2647], ["Si", 0.1223, 0.375, 0.2206], ["Ge", 0.3778, 0.125, 0.2206], ["Si", 0.1223, 0.875, 0.2206], ["Ge", 0.3778, 0.625, 0.2206], ["Si", 0.6223, 0.375, 0.2206], ["Ge", 0.8778, 0.125, 0.2206], ["Si", 0.6223, 0.875, 0.2206], ["Ge", 0.8778, 0.625, 0.2206], ["Si", 0.0027, 0.25, 0.1765], ["Ge", 0.2472, 0.0, 0.1765], ["Si", 0.0027, 0.75, 0.1765], ["Ge", 0.2472, 0.5, 0.1765], ["Si", 0.5027, 0.25, 0.1765], ["Ge", 0.7472, 0.0, 0.1765], ["Si", 0.5027, 0.75, 0.1765], ["Ge", 0.7472, 0.5, 0.1765], ["Si", 0.1223, 0.125, 0.1324], ["Ge", 0.3778, 0.375, 0.1324], ["Si", 0.1223, 0.625, 0.1324], ["Ge", 0.3778, 0.875, 0.1324], ["Si", 0.6223, 0.125, 0.1324], ["Ge", 0.8778, 0.375, 0.1324], ["Si", 0.6223, 0.625, 0.1324], ["Ge", 0.8778, 0.875, 0.1324], ["Si", 0.0079, 0.9939, 0.089], ["Ge", 0.2483, 0.2505, 0.0861], ["Si", 0.0092, 0.4981, 0.0857], ["Ge", 0.2467, 0.7486, 0.0843], ["Si", 0.5054, 0.9991, 0.0864], ["Ge", 0.7481, 0.2485, 0.0881], ["Si", 0.4991, 0.5053, 0.0911], ["Ge", 0.7509, 0.7461, 0.0869], ["Si", 0.1337, 0.3798, 0.0385], ["Ge", 0.3887, 0.13, 0.0411], ["Si", 0.1146, 0.8712, 0.039], ["Ge", 0.386, 0.6215, 0.0422], ["Si", 0.6179, 0.3828, 0.0498], ["Ge", 0.887, 0.1207, 0.047], ["Si", 0.6262, 0.8727, 0.0424], ["Ge", 0.8846, 0.622, 0.0416], ["Si", 0.0218, 0.2283, 0.0031], ["Ge", 0.2218, 0.0348, 0.0031], ["Si", 0.981, 0.7539, 0.9921], ["Ge", 0.3003, 0.4752, 0.9911], ["Si", 0.5068, 0.274, 0.0007], ["Ge", 0.7785, 0.9797, 0.9998], ["Si", 0.5284, 0.7264, 0.9993], ["Ge", 0.73, 0.5101, 0.0014], ["N", 0.2951, 0.8222, 0.6055], ["O", 0.1, 0.3797, 0.8879], ["O", 0.6164, 0.6312, 0.4549], ["Zr", 0.9667, 0.2572, 0.7342], ["O", 0.1195, 0.4704, 0.8031], ["O", 0.7768, 0.4512, 0.839], ["O", 0.3956, 0.1238, 0.7474], ["O", 0.5831, 0.2623, 0.8044], ["Zr", 0.4187, 0.7152, 0.8975], ["O", 0.4724, 0.5989, 0.6858], ["O", 0.7651, 0.2391, 0.7414], ["O", 0.9004, 0.6127, 0.707], ["Zr", 0.0767, 0.0037, 0.7591], ["O", 0.7506, 0.4273, 0.954], ["Zr", 0.5495, 0.6317, 0.7473], ["O", 0.1118, 0.1138, 0.4615], ["O", 0.3627, 0.565, 0.7583], ["O", 0.0509, 0.6763, 0.9568], ["O", 0.5082, 0.4979, 0.6074], ["O", 0.5839, 0.8064, 0.8757], ["O", 0.9885, 0.1628, 0.7935], ["O", 0.9129, 0.4042, 0.7741], ["O", 0.9451, 0.3591, 0.684], ["O", 0.3242, 0.1299, 0.6613], ["O", 0.8043, 0.6961, 0.8917], ["Zr", 0.8429, 0.3658, 0.6324], ["N", 0.8026, 0.9204, 0.8647], ["Zr", 0.6887, 0.9963, 0.4989], ["O", 0.4866, 0.819, 0.6557], ["O", 0.7289, 0.5062, 0.6511], ["O", 0.985, 0.354, 0.5323], ["Zr", 0.9618, 0.4061, 0.8405], ["O", 0.6394, 0.6385, 0.9841], ["N", 0.5349, 0.567, 0.8911], ["N", 0.986, 0.5892, 0.4866], ["O", 0.1005, 0.9782, 0.6472], ["O", 0.0347, 0.8702, 0.7178], ["O", 0.9808, 0.5723, 0.8645], ["Zr", 0.4238, 0.677, 0.6228], ["Zr", 0.68, 0.6021, 0.8529], ["N", 0.3778, 0.8907, 0.4705], ["Zr", 0.6389, 0.8923, 0.8182], ["N", 0.7018, 0.5764, 0.5376], ["O", 0.7728, 0.175, 0.4835], ["Nb", 0.7458, 0.0672, 0.7359], ["O", 0.7866, 0.9954, 0.6391], ["O", 0.9746, 0.6778, 0.7842], ["N", 0.739, 0.735, 0.8013], ["Zr", 0.0134, 0.7585, 0.5086], ["O", 0.6241, 0.4545, 0.728], ["Zr", 0.165, 0.7896, 0.6672], ["O", 0.2631, 0.619, 0.6485], ["O", 0.4634, 0.7761, 0.9566], ["Zr", 0.8694, 0.2291, 0.5403], ["O", 0.2425, 0.9448, 0.7829], ["Zr", 0.6922, 0.3786, 0.7822], ["O", 0.8958, 0.7213, 0.5552], ["O", 0.2778, 0.5528, 0.9411], ["Zr", 0.5908, 0.4411, 0.552], ["Zr", 0.2935, 0.2375, 0.712], ["O", 0.0918, 0.7753, 0.8771], ["O", 0.5045, 0.7972, 0.773], ["Zr", 0.6543, 0.8759, 0.6659], ["O", 0.7131, 0.7566, 0.6167], ["Zr", 0.3632, 0.8392, 0.5413], ["O", 0.9715, 0.9253, 0.4805], ["Zr", 0.6883, 0.7476, 0.5511], ["O", 0.5064, 0.4461, 0.4933], ["Nb", 0.4267, 0.1478, 0.5251], ["O", 0.6635, 0.2756, 0.6466], ["O", 0.8622, 0.3918, 0.4572], ["Zr", 0.6872, 0.1299, 0.6077], ["Zr", 0.8542, 0.6443, 0.6399], ["O", 0.6066, 0.2936, 0.8965], ["Zr", 0.0382, 0.5452, 0.7443], ["O", 0.2996, 0.8945, 0.6958], ["O", 0.87, 0.8448, 0.9746], ["N", 0.76, 0.0218, 0.7906], ["O", 0.5931, 0.9924, 0.7165], ["O", 0.7558, 0.0596, 0.552], ["Zr", 0.7477, 0.2597, 0.9316], ["N", 0.7539, 0.3528, 0.5612], ["O", 0.305, 0.2313, 0.4957], ["Zr", 0.7334, 0.8496, 0.9145], ["O", 0.3657, 0.026, 0.5613], ["O", 0.1557, 0.6574, 0.7154], ["Zr", 0.0516, 0.2201, 0.9116], ["O", 0.8753, 0.195, 0.6061], ["N", 0.1255, 0.1412, 0.9764], ["N", 0.9302, 0.5147, 0.606], ["O", 0.1337, 0.1689, 0.7296], ["O", 0.7445, 0.0238, 0.9465], ["O", 0.3227, 0.3168, 0.7763], ["Zr", 0.5644, 0.4275, 0.6668], ["Nb", 0.9486, 0.9636, 0.6681], ["Zr", 0.4137, 0.1898, 0.8113], ["O", 0.3255, 0.8527, 0.8758], ["O", 0.0633, 0.0582, 0.8829], ["N", 0.4154, 0.3655, 0.9707], ["O", 0.2834, 0.6028, 0.8616], ["Zr", 0.1949, 0.9514, 0.8502], ["O", 0.577, 0.8989, 0.5346], ["Zr", 0.9359, 0.7632, 0.8429], ["O", 0.5825, 0.5337, 0.8012], ["Zr", 0.4705, 0.4033, 0.905], ["O", 0.5274, 0.2346, 0.56], ["N", 0.9214, 0.0831, 0.7124], ["Zr", 0.1285, 0.607, 0.9006], ["Zr", 0.8359, 0.7479, 0.7448], ["O", 0.6228, 0.2113, 0.9783], ["O", 0.8041, 0.8957, 0.7086], ["O", 0.6754, 0.717, 0.7096], ["N", 0.8912, 0.2382, 0.8785], ["Zr", 0.296, 0.4711, 0.8112], ["O", 0.4822, 0.7078, 0.5618], ["O", 0.9351, 0.2669, 0.9628], ["Zr", 0.8836, 0.5108, 0.5426], ["N", 0.3822, 0.3822, 0.6826], ["O", 0.3757, 0.353, 0.8542], ["O", 0.1662, 0.4192, 0.719], ["Nb", 0.2998, 0.5226, 0.7], ["O", 0.2865, 0.1064, 0.8471], ["Zr", 0.9069, 0.0677, 0.8405], ["Zr", 0.4066, 0.9423, 0.752], ["N", 0.5274, 0.0855, 0.48], ["O", 0.4958, 0.0085, 0.8075], ["N", 0.0138, 0.9248, 0.814], ["O", 0.9788, 0.7824, 0.6474], ["N", 0.2046, 0.7648, 0.5094], ["O", 0.5573, 0.0174, 0.6273], ["Zr", 0.3744, 0.9753, 0.6365], ["O", 0.7547, 0.8166, 0.4889]]}, "structure_after_r2scan": {"lattice_angstrom": [[11.106, 0.0, 0.0], [0.0, 11.106, 0.0], [0.0, 0.0, 31.467]], "sites_fractional": [["Si", 0.0167, 0.0214, 0.4402], ["Ge", 0.2332, 0.2198, 0.4434], ["Si", 0.9649, 0.4941, 0.4434], ["Ge", 0.2574, 0.7881, 0.4501], ["Si", 0.4698, 0.9782, 0.4441], ["Ge", 0.7758, 0.2684, 0.4335], ["Si", 0.5292, 0.5151, 0.4464], ["Ge", 0.7297, 0.7336, 0.4342], ["Si", 0.1193, 0.3805, 0.4051], ["Ge", 0.3746, 0.1169, 0.3963], ["Si", 0.1206, 0.8772, 0.3982], ["Ge", 0.3718, 0.6265, 0.4077], ["Si", 0.6148, 0.3736, 0.3982], ["Ge", 0.8877, 0.1266, 0.3923], ["Si", 0.6114, 0.8791, 0.3974], ["Ge", 0.8772, 0.622, 0.3922], ["Si", 0.0119, 0.2569, 0.3528], ["Ge", 0.2436, 0.9975, 0.3519], ["Si", 0.004, 0.7518, 0.3525], ["Ge", 0.2478, 0.5022, 0.3578], ["Si", 0.4994, 0.2468, 0.3535], ["Ge", 0.7452, 0.9998, 0.3533], ["Si", 0.4946, 0.7445, 0.3554], ["Ge", 0.741, 0.4953, 0.3518], ["Si", 0.1223, 0.125, 0.3088], ["Ge", 0.3778, 0.375, 0.3088], ["Si", 0.1223, 0.625, 0.3088], ["Ge", 0.3778, 0.875, 0.3088], ["Si", 0.6223, 0.125, 0.3088], ["Ge", 0.8778, 0.375, 0.3088], ["Si", 0.6223, 0.625, 0.3088], ["Ge", 0.8778, 0.875, 0.3088], ["Si", 0.0027, 0.0, 0.2647], ["Ge", 0.2472, 0.25, 0.2647], ["Si", 0.0027, 0.5, 0.2647], ["Ge", 0.2472, 0.75, 0.2647], ["Si", 0.5027, 0.0, 0.2647], ["Ge", 0.7472, 0.25, 0.2647], ["Si", 0.5027, 0.5, 0.2647], ["Ge", 0.7472, 0.75, 0.2647], ["Si", 0.1223, 0.375, 0.2206], ["Ge", 0.3778, 0.125, 0.2206], ["Si", 0.1223, 0.875, 0.2206], ["Ge", 0.3778, 0.625, 0.2206], ["Si", 0.6223, 0.375, 0.2206], ["Ge", 0.8778, 0.125, 0.2206], ["Si", 0.6223, 0.875, 0.2206], ["Ge", 0.8778, 0.625, 0.2206], ["Si", 0.0027, 0.25, 0.1765], ["Ge", 0.2472, 0.0, 0.1765], ["Si", 0.0027, 0.75, 0.1765], ["Ge", 0.2472, 0.5, 0.1765], ["Si", 0.5027, 0.25, 0.1765], ["Ge", 0.7472, 0.0, 0.1765], ["Si", 0.5027, 0.75, 0.1765], ["Ge", 0.7472, 0.5, 0.1765], ["Si", 0.1223, 0.125, 0.1324], ["Ge", 0.3778, 0.375, 0.1324], ["Si", 0.1223, 0.625, 0.1324], ["Ge", 0.3778, 0.875, 0.1324], ["Si", 0.6223, 0.125, 0.1324], ["Ge", 0.8778, 0.375, 0.1324], ["Si", 0.6223, 0.625, 0.1324], ["Ge", 0.8778, 0.875, 0.1324], ["Si", 0.005, 0.9959, 0.0889], ["Ge", 0.2459, 0.2522, 0.0858], ["Si", 0.0077, 0.4996, 0.0859], ["Ge", 0.245, 0.7501, 0.085], ["Si", 0.5041, 0.0001, 0.0866], ["Ge", 0.7467, 0.2489, 0.0887], ["Si", 0.4984, 0.5057, 0.0912], ["Ge", 0.75, 0.7463, 0.087], ["Si", 0.1312, 0.3829, 0.0378], ["Ge", 0.3884, 0.1316, 0.0409], ["Si", 0.111, 0.8702, 0.039], ["Ge", 0.3842, 0.6246, 0.043], ["Si", 0.616, 0.3809, 0.0502], ["Ge", 0.8842, 0.1232, 0.0467], ["Si", 0.6261, 0.8739, 0.0423], ["Ge", 0.881, 0.6205, 0.0413], ["Si", 0.0192, 0.2308, 0.0034], ["Ge", 0.2144, 0.0414, 0.0069], ["Si", 0.9755, 0.7545, 0.9925], ["Ge", 0.3003, 0.4823, 0.9908], ["Si", 0.5016, 0.2787, 0.0008], ["Ge", 0.778, 0.9809, 0.9999], ["Si", 0.5289, 0.7261, 0.0003], ["Ge", 0.7261, 0.5061, 0.0019], ["N", 0.2724, 0.8252, 0.6082], ["O", 0.0978, 0.3817, 0.8879], ["O", 0.6276, 0.6218, 0.4522], ["Zr", 0.9635, 0.2578, 0.7338], ["O", 0.1185, 0.4723, 0.804], ["O", 0.7729, 0.4512, 0.8383], ["O", 0.3916, 0.1217, 0.7478], ["O", 0.5776, 0.2646, 0.8033], ["Zr", 0.4111, 0.7077, 0.8999], ["O", 0.4637, 0.5983, 0.6846], ["O", 0.7612, 0.2383, 0.7412], ["O", 0.8974, 0.6099, 0.7105], ["Zr", 0.0712, 0.0047, 0.7599], ["O", 0.7434, 0.423, 0.9542], ["Zr", 0.5422, 0.6287, 0.7457], ["O", 0.115, 0.1167, 0.4592], ["O", 0.3588, 0.5597, 0.7584], ["O", 0.043, 0.6768, 0.9568], ["O", 0.5049, 0.5008, 0.6053], ["O", 0.5794, 0.803, 0.8759], ["O", 0.9827, 0.1612, 0.7933], ["O", 0.9123, 0.4048, 0.774], ["O", 0.9385, 0.3514, 0.6819], ["O", 0.3227, 0.1261, 0.6617], ["O", 0.7997, 0.6991, 0.893], ["Zr", 0.8374, 0.3657, 0.6311], ["N", 0.7946, 0.9244, 0.8652], ["Zr", 0.7189, 0.9925, 0.4957], ["O", 0.4868, 0.8143, 0.6476], ["O", 0.7238, 0.5044, 0.6521], ["O", 0.9909, 0.3587, 0.5314], ["Zr", 0.9572, 0.4072, 0.8409], ["O", 0.6359, 0.6344, 0.9851], ["N", 0.5299, 0.5626, 0.8894], ["N", 0.9765, 0.5906, 0.4845], ["O", 0.0942, 0.9821, 0.6478], ["O", 0.0333, 0.8729, 0.7187], ["O", 0.9741, 0.5738, 0.8646], ["Zr", 0.4091, 0.6735, 0.6193], ["Zr", 0.6779, 0.6025, 0.853], ["N", 0.3732, 0.8912, 0.4719], ["Zr", 0.6332, 0.8918, 0.8191], ["N", 0.7042, 0.5855, 0.5393], ["O", 0.7766, 0.1796, 0.4815], ["Nb", 0.742, 0.065, 0.736], ["O", 0.7844, 0.9963, 0.6381], ["O", 0.9727, 0.6831, 0.7854], ["N", 0.7406, 0.7376, 0.8031], ["Zr", 0.9896, 0.7682, 0.4998], ["O", 0.6131, 0.4505, 0.727], ["Zr", 0.161, 0.7909, 0.6672], ["O", 0.2538, 0.6144, 0.6477], ["O", 0.4658, 0.7758, 0.9574], ["Zr", 0.8715, 0.2345, 0.538], ["O", 0.2384, 0.9437, 0.7837], ["Zr", 0.6885, 0.3784, 0.7809], ["O", 0.9088, 0.7365, 0.5539], ["O", 0.2771, 0.5697, 0.9426], ["Zr", 0.5936, 0.4498, 0.5499], ["Zr", 0.2898, 0.235, 0.7123], ["O", 0.0876, 0.7748, 0.8776], ["O", 0.5001, 0.794, 0.7731], ["Zr", 0.6495, 0.8777, 0.6648], ["O", 0.724, 0.7568, 0.6194], ["Zr", 0.3192, 0.835, 0.542], ["O", 0.9432, 0.9587, 0.4793], ["Zr", 0.7234, 0.7555, 0.5535], ["O", 0.509, 0.4485, 0.4916], ["Nb", 0.4376, 0.1345, 0.5236], ["O", 0.6577, 0.2766, 0.6422], ["O", 0.8615, 0.3926, 0.455], ["Zr", 0.6857, 0.1283, 0.6045], ["Zr", 0.8513, 0.6399, 0.6456], ["O", 0.6125, 0.2867, 0.8944], ["Zr", 0.0399, 0.5496, 0.7472], ["O", 0.3043, 0.8922, 0.6956], ["O", 0.8652, 0.8459, 0.975], ["N", 0.7572, 0.018, 0.7903], ["O", 0.5888, 0.9872, 0.7167], ["O", 0.7712, 0.0635, 0.5497], ["Zr", 0.7464, 0.2519, 0.933], ["N", 0.7574, 0.3615, 0.5573], ["O", 0.317, 0.2201, 0.494], ["Zr", 0.7267, 0.8515, 0.9149], ["O", 0.3722, 0.015, 0.561], ["O", 0.1556, 0.658, 0.7164], ["Zr", 0.0505, 0.2208, 0.9117], ["O", 0.8704, 0.2001, 0.604], ["N", 0.1255, 0.146, 0.9771], ["N", 0.9254, 0.5196, 0.6067], ["O", 0.1295, 0.1679, 0.7296], ["O", 0.7464, 0.0306, 0.9471], ["O", 0.3158, 0.314, 0.7772], ["Zr", 0.558, 0.4264, 0.6649], ["Nb", 0.9438, 0.9632, 0.6681], ["Zr", 0.4103, 0.1869, 0.8116], ["O", 0.3217, 0.8466, 0.8772], ["O", 0.0629, 0.0583, 0.8837], ["N", 0.413, 0.3712, 0.97], ["O", 0.2767, 0.6001, 0.8621], ["Zr", 0.1935, 0.9484, 0.8511], ["O", 0.6207, 0.8921, 0.5342], ["Zr", 0.9302, 0.7647, 0.8436], ["O", 0.5842, 0.5374, 0.8], ["Zr", 0.4776, 0.3952, 0.9045], ["O", 0.5379, 0.2215, 0.5584], ["N", 0.9165, 0.0818, 0.7128], ["Zr", 0.1228, 0.6078, 0.9005], ["Zr", 0.8314, 0.7503, 0.7462], ["O", 0.6107, 0.2111, 0.9766], ["O", 0.7997, 0.8942, 0.7077], ["O", 0.6718, 0.7148, 0.7103], ["N", 0.8907, 0.2387, 0.8787], ["Zr", 0.2954, 0.4683, 0.8123], ["O", 0.4313, 0.7045, 0.5565], ["O", 0.9329, 0.2673, 0.9628], ["Zr", 0.8891, 0.5113, 0.5428], ["N", 0.3762, 0.3802, 0.6821], ["O", 0.3766, 0.3494, 0.8548], ["O", 0.1601, 0.4192, 0.7188], ["Nb", 0.2939, 0.5211, 0.6995], ["O", 0.2858, 0.1031, 0.8483], ["Zr", 0.9055, 0.0667, 0.8414], ["Zr", 0.4017, 0.9395, 0.7522], ["N", 0.5433, 0.0698, 0.4806], ["O", 0.4931, 0.008, 0.8079], ["N", 0.0109, 0.9248, 0.8156], ["O", 0.9765, 0.7813, 0.6494], ["N", 0.1759, 0.7778, 0.5027], ["O", 0.5568, 0.02, 0.6279], ["Zr", 0.3723, 0.9752, 0.6354], ["O", 0.7818, 0.8016, 0.4838]]}, "definitions": "The barrier for holes is the channel's valence edge less the insulator's, and that for electrons is the insulator's conduction edge less the channel's. By our own rule, the glass's valence edge passes over one filled level for every 20 anions, which in oxides usually puts it 0.2 to 0.7 eV under the highest, and with nitrogen can put it further. Its conduction edge passes over up to as many empty levels that are spread over fewer than ten atoms.", "run_times": ["r²SCAN and HSE06 on the channel's crystal in our DFT code (8 atoms): 40 s on 16 vCPUs (AMD EPYC).", "melt, quench and vibrations of the glass with PET-MAD, 6 runs (106 atoms): 1,723 to 1,831 s each on 4 vCPUs (Intel Xeon).", "r²SCAN relaxation of the glass in our DFT code, 6 runs (106 atoms): 242 to 762 s each on 16 vCPUs (AMD EPYC, Intel Xeon).", "levels of the glass in our DFT code, once with HSE06 and twice with dielectric-dependent PBE0, 6 runs (106 atoms): 214 to 506 s each on 16 vCPUs (AMD EPYC, Intel Xeon).", "melt and quench of the insulator on the channel with PET-MAD, 10 runs (220 atoms): 772 to 1,975 s each on 16 vCPUs (AMD EPYC, Intel Xeon).", "r²SCAN relaxation of the stack in our DFT code, 10 runs (220 atoms): 155 to 666 s each on 16 vCPUs (AMD EPYC, Intel Xeon)."]}